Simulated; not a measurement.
{"formula": "Rb6(AsF6)F6", "space_group": "R-3", "property": "plasma frequency and Fermi velocity", "method": {"name": "r²SCAN", "program": "The DFT code and BoltzTraP2 26.3.1", "known_error": "In our tests on 28 metals, its plasma frequencies missed the measured ones by 13% in the median and were mostly too high, most of all in the magnets Fe and FeSn, at 1.7 and 2.6 times the measured."}, "notes": ["BoltzTraP2 interpolated the bands from 232 irreducible k-points. The sums over the Fermi surface are at 300 K, without spin–orbit coupling. The plasma frequency is Drude's, unscreened. All electrons are taken to have one mean free path λ, which isn't calculated. Correlations that make electrons heavier are left out.", "These are the figures of the magnetic order that is given, and can change much with that order.", "The remaining notes are on the crystal's structure and ground state.", "r²SCAN can give a metal moments that are too large, or that the real one lacks, and can choose the wrong order."], "caution": "The crystal's structure or ground state is in some doubt; see the notes after the results.", "structure": {"cell": {"a": 10.688, "c": 13.892}, "sites": [["Rb", "18f", 0.0081, 0.2636, 0.7536], ["As", "3a", 0, 0, 0], ["F", "18f", 0.0071, 0.2547, 0.2572], ["F", "18f", 0.0728, 0.1536, 0.0721]], "relaxed_in": "r²SCAN", "starting_structure": "a calculated one from the Alexandria database"}, "values": {"plasma_frequency_eV": 0.35, "rms_fermi_velocity_1e5_m_per_s": 0.41, "resistivity_times_mean_free_path_1e-16_ohm_m2": 177, "lowest_plasma_frequency_eV": 0.29, "highest_plasma_frequency_eV": 0.44, "resistivity_times_mean_free_path_along_best_axis_1e-16_ohm_m2": 120, "resistivity_times_mean_free_path_along_worst_axis_1e-16_ohm_m2": 232, "spin_polarisation_of_current_percent": -100}, "ground_state": {"method": "r²SCAN", "program": "dft", "energy_above_hull_meV_per_atom": 73, "magnetic_order": "ferromagnetic", "kind_of_order_is_decided_in_this_method": false}, "notes_on_the_results": {"notes": ["The plasma frequency is 0.29 eV in the ab plane and 0.44 along c, with a root mean square of 0.35.", "The resistivity times λ is 232 × 10⁻¹⁶ Ω m² in the ab plane and 120 along c, with a harmonic mean of 177.", "The mean plasma frequency is 0.00 eV for the majority spin and 0.35 eV for the minority spin, which add in squares. In these sums the two spins have 0.00 and 0.66 states per eV and atom. With one relaxation time, the current's spin polarisation is 100%, in favour of the minority spin.", "The remaining notes are on the crystal's structure and ground state.", "The magnetic order is undecided, since the lowest states are too close to rank with confidence.", "The ground state's Fermi level lies about 0.1 eV below a gap of about 4.8 eV, with 1 hole between them for every 19 atoms. The crystal's carriers and moments are those of holes in its anions' p bands. A functional without exact exchange spreads such holes too far, and so can a hybrid on the same symmetric structure. A real crystal would probably trap them, on single anions or in bonds between two, and not be a magnetic metal."]}, "run_times": {"this_property": ["r²SCAN single point with band energies, 5 runs (19 atoms, 200 k-points, spin-polarised): from 35 s (bands at 78 k-points) to 2.9 min (bands at 320 k-points) on 16 vCPUs (Intel Xeon), summing to 7.7 min.", "BoltzTraP2, band interpolation and Boltzmann transport, 3 runs (19 atoms, 27 bands): from 3 s (35 irreducible k-points) to 6 s (232 irreducible k-points) on 4 vCPUs (AMD EPYC), summing to 13 s.", "Together these used 2.1 vCPU-hours."]}}